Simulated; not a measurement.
{"formula": "V14MoAl", "space_group": "P4/mmm", "property": "magnetic ground state among collinear orders", "method": {"name": "r²SCAN", "program": "dft", "known_error": "On metals of V to Ni other than oxides and halides in our tests, it told rightly whether a magnet has a net moment or is an antiferromagnet in 82 of 96, made strong magnets' net moments 14% too large on average, and gave moments to 13 of 22 that have no magnetic order. Its competing phases and elements may have used any of our builds. Put on one zero, their energies agreed within 0.13 meV per atom in nine of ten, but about one magnetic run in fifty ended in another state."}, "notes": ["The moments are spins alone, and a site's is that within a sphere whose radius is about 0.4 of its atom's shortest bond.", "A label such as V5 counts that element's sites, in the structure's order.", "Plain r²SCAN's moments in the antiferromagnetic metals that we tested were about right where the measured ones are large, but 1 to 2 μB too high where those are about 2 μB or less. Plain r²SCAN also gives moments, small or large, to many metals that have no magnetic order."], "caution": "Some of these results are doubtful; see the notes after them.", "values": {"magnetic_order": "antiferromagnetic", "kind_of_order_is_decided_in_this_method": false, "net_moment_μB_per_formula_unit": 0.0, "site_moments_μB": {"V5": [0.45, -0.45]}, "list_of_orders": [{"order": "the ground state's order (spins opposed in all of the V5–V5 pairs at 2.94 Å)", "energy_meV_per_magnetic_atom": -1.0}, {"order": "no moments", "energy_meV_per_magnetic_atom": 0}]}, "structure": {"cell": {"a": 6.001, "c": 6.008}, "sites": [["V", "1a", 0, 0, 0], ["V", "1c", 0.5, 0.5, 0], ["V", "2e", 0, 0.5, 0.5], ["V", "2f", 0, 0.5, 0], ["V", "8r", 0.2456, 0.2456, 0.2446], ["Mo", "1b", 0, 0, 0.5], ["Al", "1d", 0.5, 0.5, 0.5]], "relaxed_in": "r²SCAN", "starting_structure": "a calculated one from the Alexandria database"}, "ground_state": {"method": "r²SCAN", "program": "dft", "energy_above_hull_meV_per_atom": 45}, "notes_on_the_results": {"notes": ["By their coarse meshes of k-points, the list's energies can be several meV off.", "Another structure of this formula, one built by analogy with a form of V₁₄WAl, in space group Cmmm, lies 11 meV per atom below the crystal.", "The magnetic order is undecided, since the lowest states are too close to rank with confidence. The values are for one of them. Spins are opposed in all of the V5–V5 pairs at 2.94 Å and in all at 3.06 Å. The spins form alternating (111) layers, 1.8 Å apart. DFT often gives a metal weak moments that the real one lacks, so this one's may not be real.", "This is the lowest state found from 15 collinear starts. The list's distances and energies, per magnetic atom, are from rougher runs with fewer k-points, on the structure relaxed from parallel spins. With the full k-points, and relaxed only where that promised a gain, this state lies 0.6 meV per magnetic atom below the state without moments. Relaxing this order promised next to no gain, so its structure is the one to which the parallel start relaxed. The atoms that count as magnetic here are 4/7 of the V."]}}